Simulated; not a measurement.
{"formula": "Pd4SnSb", "space_group": "Pnma", "property": "Mössbauer parameters", "of": {"nucleus": "119Sn"}, "method": {"name": "r²SCAN", "program": "dft", "known_error": "In our tests its isomer shifts missed 27 measured ones by 0.12 mm/s on average, and its splittings were typically a quarter off, and too large for tin(II)."}, "notes": ["The parameters are for atoms at rest. Velocities are for the γ ray of 23.87 keV. The splitting has the sign of eQVzz, for the excited level's tabulated quadrupole moment Q of −132 mb (Stone, IAEA, INDC(NDS)-0833, 2021).", "The isomer shift is against CaSnO₃ or SnO₂, from the density at the nucleus by a straight line that is fitted to the measured shifts of 27 sites. How well it ranks similar crystals hasn't been tested.", "Spin–orbit coupling is left out, which can move the gradients at and beside Sn and Sb. In our tests it moved some heavy elements' by next to nothing, and Bi's in Bi₂Se₃ by over half."], "values": {"sites": {"Sn": {"isomer_shift_mm_per_s": 1.69, "quadrupole_splitting_mm_per_s": -1.43, "Vzz_1e21_V_per_m2": 17.0, "asymmetry": 0.33, "Vzz_axis": "along b"}}}, "structure": {"cell": {"a": 7.403, "b": 3.228, "c": 17.241}, "sites": [["Pd", "4c", 0.0508, 0.25, 0.0665], ["Pd", "4c", 0.0575, 0.25, 0.7972], ["Pd", "4c", 0.1098, 0.25, 0.3297], ["Pd", "4c", 0.1136, 0.25, 0.5604], ["Sn", "4c", 0.2572, 0.25, 0.1898], ["Sb", "4c", 0.2483, 0.25, 0.9384]], "relaxed_in": "r²SCAN", "starting_structure": "a calculated one from the Alexandria database"}, "ground_state": {"method": "r²SCAN", "program": "dft", "energy_above_hull_meV_per_atom": 13, "magnetic_order": "none"}, "notes_on_the_results": {"notes": ["By Löwdin's projections, Sn's valence shell holds 1.38 s and 2.71 p electrons, of which the p orbital along the axis of Vzz holds 0.78 electrons, and the two across it 0.97 each on average. These counts move charge from anions to cations, so they compare only between sites with like neighbours, and to about 0.03 electron. In our tests an imbalance of under 0.2 electron followed the gradient poorly. In a few test crystals an s electron was worth about +3.6 mm/s of shift, and a p electron −0.4."]}, "run_times": {"this_property": ["r²SCAN single point with electric field gradients, 2 runs (24 atoms): 38 s (220 k-points) and 67 s (462 k-points) on 16 vCPUs (Intel Xeon).", "r²SCAN single point (24 atoms, 220 k-points): 58 s on 16 vCPUs (Intel Xeon).", "Together these used 43 vCPU-minutes."]}}